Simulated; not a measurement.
{"reaction": "Ta(NtBu)Et3 → Ta(NtBu)Et2 + Et", "what": "Loss of Et from (tert-butylimido)triethyltantalum as a radical, in the gas", "ligands": {"NtBu": "tert-butylimido", "Et": "ethyl"}, "about": "Each species is calculated as one uncharged molecule in vacuum, in its lowest form found, whatever its form in a real solid, liquid or vapour. Molecules are chosen to fill series, and some have never been made.", "series": ["Loss of Et from M(NtBu)Et3 as a radical, in the gas", "Loss of X from Ta(NtBu)X3 as a radical, in the gas", "Loss of Et from TaEt3Z (Z doubly bound) as a radical, in the gas"], "method": {"program": "The DFT code, in Gaussian basis sets, with all electrons and scalar relativity (X2C).", "structures": "Shapes, conformers and spins were searched with the learned potential OrbMol-v2. The lowest few of each spin were then relaxed in PBE0-D3(BJ), which also gave the harmonic vibrations. That used x2c-TZVPPall on C and H, and the energies' basis on other atoms.", "energies": "Single points on those structures, each with a search for lower electronic states, in x2c-TZVPPall (quadruple zeta from K on) with added diffuse functions, and with no counterpoise correction. Open shells are unrestricted, and so is a singlet where that lowers it. Each species has the spin that is lowest in ωB97M-V, which is the main method. ωB97M(2) is a double hybrid. Its second-order term can fail badly for a partly filled d shell, above all in the first row.", "CCSD(T)": "On restricted Hartree–Fock orbitals, in x2c-TZVPPall, plus MP2's change on going to x2c-QZVPPall with added diffuse functions. Hf to Hg instead have cc-pwCVTZ-PP and cc-pwCVQZ-PP, with core potentials. The valence is correlated, with any shells just under it, and the rest is frozen. It isn't extrapolated to a complete basis.", "thermal_terms": "An ideal gas at 1 bar, of rigid rotors with PBE0-D3(BJ)'s unscaled harmonic vibrations. The entropy of modes under about 100 cm⁻¹ is damped by Grimme's formula. Only one conformer counts, so entropies and free energies of floppy molecules are rough. All the methods share these terms, and the spin–orbit shift.", "charges_and_bond_orders": "Intrinsic charges and spin populations come from the DFT code's own form of intrinsic atomic orbitals, and bond orders are Wiberg–Mayer indices in similar orbitals.", "spin_orbit_coupling": "Its shift is that of self-consistent two-component PBE0, in a triple-zeta basis with spin–orbit core potentials on heavy atoms. A light degenerate radical has its first-order lowering instead, and a free F, Cl or Br atom has its hydride's shift plus that lowering (an atom's from the DFT code's built-in PBE atom)."}, "check_against_measurements": "On 30 measured transition metals' bond enthalpies (nearly all to F, Cl or methyl, and none of them to Zr or Hf), ωB97M-V is off by a mean of 18 kJ/mol (4.8%), and passes the marks that were set beforehand. Its changes between like molecules are 23% off, and 47 of the 49 clear ones have the right sign. The other methods' mean errors are PBE0-D3(BJ) 3.7%, r²SCAN-D4 6.2%, ωB97M(2) 5.3%, CCSD(T) 3.8% on 25. CCSD(T)'s leaves out 1 case with a free Cu atom or opposed spins, withheld by a rule made after this check showed that such values can be far off.", "check_of_the_search": "Of 139 random reactions that were searched again, with 2.5 times the effort and other random starts, 0 of 263 species and 2 of 32 saddles came out over 4 kJ/mol lower. The largest fall in a barrier was 41 kJ/mol (13%). The reaction enthalpies moved by a mean of 0.1 kJ/mol (0.04%). That leaves out 1 whose repeat hadn't ended.", "products_less_reactants": {"enthalpy_at_298_K_kJ_per_mol": {"ωB97M-V": 310.8, "PBE0-D3(BJ)": 299.9, "r²SCAN-D4": 285.9, "ωB97M(2)": 313.0, "CCSD(T)": 309.3}, "agreement": "The 5 values agree on its sign. They span 27 kJ/mol, or 9% of ωB97M-V's.", "its_parts_kJ_per_mol": {"ωB97M-V electronic energy": 322.5, "spin–orbit shift": 0.5, "PBE0-D3(BJ) zero-point energy": -13.4, "heating to 298 K": 1.2}, "PBE0-D3(BJ)_entropy_at_298_K_J_per_mol_K": 176, "ωB97M-V_Gibbs_energy_at_1_bar_kJ_per_mol": {"298 K": 258, "500 K": 220, "700 K": 182}, "D3(BJ)_dispersion's_part_of_PBE0's_value_kJ_per_mol": 15.9}, "the_broken_bond_in_PBE0-D3(BJ)": {"ligand": "Et", "distances_Å": {"Ta–C": 2.157}, "bond_order": 0.85, "relaxed_force_constant_N_per_m": 209, "ligand's_intrinsic_charge_e": -0.35, "ligand's_Bader_charge_e": -0.5, "electronic_energy_to_part_the_unrelaxed_fragments_kJ_per_mol": 365, "their_relaxation_afterwards_kJ_per_mol": {"the rest": -16, "the ligand": -37}}, "ceilings_on_the_rate": {"method": "A rough ceiling, as no path was searched: the equilibrium constant, times the rate at which the two products would rejoin if every collision of hard spheres 5 Å across did so, and at most kT/h. A barrier to rejoining, a change of spin or the need to line up makes the real rate lower, perhaps by powers of ten. It's the forward rate alone, in the high-pressure limit, so a small molecule at a reactor's pressure can be far slower, and a surface far faster. The rates aren't checked against measurements, and an error of 10 kJ/mol changes one 8-fold at 300 °C. The methods share their entropies, whose error can be tenfold too, and isn't in the spread.", "200 °C": {"log10_of_the_rate_per_s": {"ωB97M-V": -15.0, "PBE0-D3(BJ)": -13.8, "r²SCAN-D4": -12.2, "ωB97M(2)": -15.2, "CCSD(T)": -14.8}, "spread_across_methods_in_powers_of_ten": 3.0, "in_ωB97M-V": {"set_by": "the products' parting", "ΔH_kJ_per_mol": 310, "log10_of_the_prefactor_of_exp(−ΔH/RT)_per_s": 19.2}}, "300 °C": {"log10_of_the_rate_per_s": {"ωB97M-V": -9.0, "PBE0-D3(BJ)": -8.0, "r²SCAN-D4": -6.7, "ωB97M(2)": -9.2, "CCSD(T)": -8.8}, "spread_across_methods_in_powers_of_ten": 2.5, "in_ωB97M-V": {"set_by": "the products' parting", "ΔH_kJ_per_mol": 309, "log10_of_the_prefactor_of_exp(−ΔH/RT)_per_s": 19.2}}, "400 °C": {"log10_of_the_rate_per_s": {"ωB97M-V": -4.7, "PBE0-D3(BJ)": -3.9, "r²SCAN-D4": -2.8, "ωB97M(2)": -4.9, "CCSD(T)": -4.6}, "spread_across_methods_in_powers_of_ten": 2.1, "in_ωB97M-V": {"set_by": "the products' parting", "ΔH_kJ_per_mol": 308, "log10_of_the_prefactor_of_exp(−ΔH/RT)_per_s": 19.1}}}, "species": [{"species": "Ta(NtBu)Et3", "name": "(tert-butylimido)triethyltantalum", "formula": "C10H24NTa", "spin": "singlet", "starts_relaxed": {"by the learned potential": 40, "by DFT, until clearly higher": 2}, "in_PBE0-D3(BJ)": {"bonds_to_the_centre": [{"ligand": "NtBu", "count": 1, "distances_Å": {"Ta–N": 1.754}, "bond_order": 2.17, "relaxed_force_constant_N_per_m": 772, "ligand's_intrinsic_charge_e": -0.33}, {"ligand": "Et", "count": 3, "distances_Å": {"Ta–C": 2.153}, "bond_order": 0.87, "relaxed_force_constant_N_per_m": 204, "ligand's_intrinsic_charge_e": -0.35}], "angles_degrees": {"C–Ta–C": [112, 113], "C–Ta–N": [106, 107]}, "centre's_charge_e": {"intrinsic": 1.37, "Bader": 2.33}, "dipole_moment_D": 0.82, "highest_filled_level_eV": -6.66, "orbital_gap_eV": 5.91, "zero_point_energy_kJ_per_mol": 831.7, "entropy_at_298_K_J_per_mol_K": 612, "strongest_harmonic_infrared_bands_[cm⁻¹,km/mol]": [[1353, 338], [3027, 97], [3045, 82], [3126, 105], [3132, 70]], "atoms_Å": "Ta 0.000 0.000 0.000; C 3.587 1.627 0.113; C 3.103 0.369 -0.608; C 3.884 -0.847 -0.111; C 3.294 0.529 -2.116; N 1.713 0.180 -0.333; H 3.438 1.526 1.190; H 4.649 1.799 -0.077; H 3.027 2.498 -0.229; H 3.526 -1.753 -0.603; H 3.753 -0.967 0.965; H 4.950 -0.736 -0.321; H 2.730 1.389 -2.480; H 2.936 -0.360 -2.638; H 4.348 0.676 -2.360; C 0.621 -2.514 1.854; C -0.152 -1.202 1.780; H 0.368 -3.178 1.023; H 0.420 -3.068 2.776; H 1.696 -2.335 1.800; H 0.134 -0.543 2.614; H -1.232 -1.389 1.914; C -2.412 -0.823 -1.585; C -0.892 -0.978 -1.701; H -2.795 -1.178 -0.620; H -2.951 -1.388 -2.351; H -2.724 0.220 -1.687; H -0.608 -2.039 -1.660; H -0.530 -0.608 -2.664; C -0.677 2.855 -0.981; C -0.760 1.999 0.283; H 0.362 3.072 -1.235; H -1.118 2.354 -1.848; H -1.199 3.810 -0.873; H -1.813 1.883 0.592; H -0.252 2.495 1.116"}}, {"species": "Ta(NtBu)Et2", "name": "(tert-butylimido)diethyltantalum", "formula": "C8H19NTa", "spin": "doublet", "⟨S²⟩_in_ωB97M-V": 0.754, "starts_relaxed": {"by the learned potential": 36, "by DFT, until clearly higher": 3}, "in_PBE0-D3(BJ)": {"bonds_to_the_centre": [{"ligand": "NtBu", "count": 1, "distances_Å": {"Ta–N": 1.75}, "bond_order": 2.2, "relaxed_force_constant_N_per_m": 772, "ligand's_intrinsic_charge_e": -0.32}, {"ligand": "Et", "count": 2, "distances_Å": {"Ta–C": 2.142}, "bond_order": 0.84, "relaxed_force_constant_N_per_m": 181, "ligand's_intrinsic_charge_e": -0.37}], "angles_degrees": {"C–Ta–C": [120], "C–Ta–N": [108, 109]}, "centre's_charge_e": {"intrinsic": 1.0, "Bader": 1.87}, "centre's_intrinsic_spin_population": 1.03, "dipole_moment_D": 1.74, "highest_filled_level_eV": -4.81, "orbital_gap_eV": 3.46, "zero_point_energy_kJ_per_mol": 662.4, "entropy_at_298_K_J_per_mol_K": 533, "strongest_harmonic_infrared_bands_[cm⁻¹,km/mol]": [[1349, 314], [3030, 68], [3045, 83], [3126, 111], [3133, 63]], "atoms_Å": "Ta 0.000 0.000 0.000; C 3.644 0.121 1.568; C 2.942 -0.948 0.732; C 3.671 -1.131 -0.599; C 2.915 -2.271 1.496; N 1.599 -0.530 0.474; H 3.118 0.267 2.513; H 4.675 -0.171 1.785; H 3.658 1.071 1.031; H 3.164 -1.882 -1.206; H 3.681 -0.192 -1.155; H 4.702 -1.451 -0.435; H 2.378 -2.153 2.438; H 2.407 -3.037 0.906; H 3.929 -2.615 1.712; C -0.120 -2.593 -1.992; C -0.874 -1.485 -1.272; H 0.474 -3.178 -1.289; H 0.574 -2.177 -2.726; H -0.783 -3.283 -2.523; H -1.521 -0.933 -1.976; H -1.582 -1.922 -0.534; C -0.245 2.440 0.759; C 0.147 2.044 -0.653; H -1.133 3.069 0.832; H -0.529 1.542 1.412; H 0.571 2.897 1.316; H -0.620 2.299 -1.390; H 1.101 2.447 -0.975"}}, {"species": "Et", "name": "ethyl radical", "formula": "C2H5", "smiles": "[CH2]C", "spin": "doublet", "⟨S²⟩_in_ωB97M-V": 0.753}], "run_times": ["search over shapes, conformers and spins, with the learned potential OrbMol-v2, 3 runs (7 to 36 atoms): 14 to 440 s each on 4 vCPUs (AMD EPYC, Intel Xeon).", "PBE0-D3(BJ) relaxations and vibrations, in the DFT code, 2 runs (29 to 36 atoms): 898 to 1,100 s each on 16 vCPUs (AMD EPYC).", "single points in four functionals, with PBE0's charges and bond orders, in the DFT code, 2 runs (29 to 36 atoms): 304 to 480 s each on 16 vCPUs (AMD EPYC).", "PBE0-D3(BJ) relaxations and vibrations, in the DFT code (7 atoms): 20 s on 4 vCPUs (AMD EPYC).", "single points in four functionals, with PBE0's charges and bond orders, in the DFT code (7 atoms): 19 s on 4 vCPUs (AMD EPYC).", "PBE0 single points without and with spin–orbit coupling, in the DFT code (36 atoms): 38 s on 16 vCPUs (AMD EPYC).", "CCSD(T) in a triple-zeta basis, and MP2 in a quadruple-zeta one, in the DFT code, 2 runs (29 to 36 atoms): 77 to 134 s each on one H200.", "PBE0 single points without and with spin–orbit coupling, in the DFT code (29 atoms): 182 s on 8 vCPUs (AMD EPYC).", "PBE0 single points without and with spin–orbit coupling, in the DFT code (7 atoms): 6 s on 4 vCPUs (AMD EPYC).", "CCSD(T) in a triple-zeta basis, and MP2 in a quadruple-zeta one, in the DFT code (7 atoms): 9 s on 4 vCPUs (AMD EPYC).", "PBE0-D3(BJ) single points of the two unrelaxed fragments, in the DFT code (29 atoms): 43 s on 8 vCPUs (AMD EPYC)."]}